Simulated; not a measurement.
{"formula": "Ca3IrGa3", "space_group": "C2/m", "property": "optical response and colour of a metal", "method": {"name": "r²SCAN", "program": "dft", "known_error": "In our tests on 21 metals, its reflectance near 633 nm missed the measured one by 4 percentage points in the median, but by 19 to 28 in copper, TiN and AuAl₂, and in an earlier test by 38 in VN."}, "notes": ["The spectrum is that of independent particles, without local fields or spin–orbit coupling. The free electrons' damping isn't calculated, but taken as 0.1 eV. The transitions between bands are smeared by 0.1 eV, and their lifetimes, which would smooth peaks and dips, are left out.", "A reflectance is a flat surface's at normal incidence, and the colour is that of its mirror reflection in daylight. They and ε are means over polarisations. The film is free-standing and has that mean ε, and the sunlight is AM1.5G. The sphere is far smaller than the wavelength, and a value for a range is a mean over photon energy.", "The lowest plasmon is taken as the first energy at which ε₁ rises through zero with an ε₂ under 2, or under 5 if that zero is sharp. The strongest peak of energy loss can lie far higher. Over 8 eV ε₁ often grazes zero, so the plasmon can be many eV wide, and another zero could have counted. Its energy hasn't been tested against measurement."], "values": {"unscreened_plasma_energy_of_free_electrons_eV": 2.88, "least_unscreened_plasma_energy_over_polarisations_eV": 1.84, "polarisation_of_plasmon_and_onset": "in the direction in which the crystal conducts best", "lowest_plasmon_eV": 12.72, "interband_onset_eV": null, "reflectance_percent": {"450 nm": 50, "550 nm": 52, "633 nm": 50, "650 nm": 51}, "permittivity_at_633_nm": {"ε1": -1.9, "ε2": 14}, "interband_ε2": {"0.5 eV": 46, "0.75 eV": 30, "1 eV": 21, "1.25 eV": 21, "1.5 eV": 21, "2 eV": 14, "3 eV": 7.2, "5 eV": 5.6}, "plasmonic_quality_−ε1/ε2_at_633_nm": 0.13, "colour_CIELAB": {"L*": 77, "a*": -3, "b*": 1, "C*": 3}, "sunlight_absorbed_by_an_opaque_piece_percent": 45, "daylight_through_a_10_nm_film_percent": 31, "width_of_hyperbolic_range_eV": 0.0, "absorption_of_a_small_sphere_in_water_um2_per_um3": {"400 to 700 nm": 24, "700 to 1350 nm": 7.0}, "mean_interband_ε2_from_800_to_2500_nm": 26}, "structure": {"cell": {"a": 10.775, "b": 4.441, "c": 14.603, "beta": 110.79}, "sites": [["Ca", "4i", 0.0248, 0, 0.3857], ["Ca", "4i", 0.1042, 0, 0.9235], ["Ca", "4i", 0.2529, 0, 0.2346], ["Ir", "4i", 0.26, 0, 0.5945], ["Ga", "4i", 0.3496, 0, 0.4568], ["Ga", "4i", 0.3962, 0, 0.9221], ["Ga", "4i", 0.4377, 0, 0.7583]], "relaxed_in": "r²SCAN", "starting_structure": "a calculated one from the Alexandria database"}, "ground_state": {"method": "r²SCAN", "program": "dft", "energy_above_hull_meV_per_atom": 36, "magnetic_order": "none"}, "notes_on_the_results": {"notes": ["The free electrons' plasma energy is 2.88 eV (3.7 along b, 2.9 perpendicular to the ab plane and 1.8 along a). The plasmon is given for light polarised in the direction in which the crystal conducts best. That polarisation's ε₁ first rises through zero at 3.90 eV, but with an ε₂ of 5.2 that is too damped to count as a plasmon. The lowest zero that is sharp, or has little loss, is the plasmon at 12.72 eV.", "For light polarised in the direction in which the crystal conducts best, the ε₂ of the transitions between bands is already over 1 at 0.3 eV, the lowest energy that is looked at, so no onset is given. A clear window, in which it stays under 1 just above the plasmon, is looked for only where the plasmon lies under 5 eV.", "At 633 nm, by axis, ε is −4.3 + 20i perpendicular to the ab plane, −2.1 + 10i along b and 0.74 + 12i along a. Depending on the polarisation, the reflectance runs from 45 to 58%, a contrast of 13 points.", "The absorption of a small sphere of it in water has no strong, clear peak between 0.5 and 5 eV, but rises to 72 μm² per μm³ by 5 eV. The sphere's plasmon needs ε₁ near −3.5 and a small ε₂.", "From 3.11 eV to 6.04 eV, ε₁ is negative for one polarisation and positive for another, and that is the widest of several such stretches. But to count as hyperbolic it has to be larger in size than ε₂ in both, and no such range is 0.05 eV wide. Within that stretch it comes nearest at 3.89 eV, where ε is −1.3 + 5.5i nearly perpendicular to the ab plane and 1.4 + 5.6i at 4° from a."]}, "run_times": {"this_property": ["r²SCAN single point with independent-particle optics (14 atoms, 225 k-points, 220 bands, k·p interpolation between the k-points): 82 s on 16 vCPUs (AMD EPYC)."]}}